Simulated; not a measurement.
{"formula": "Sc5Rh6Al", "space_group": "Immm", "property": "electric field gradients and quadrupole couplings", "method": {"name": "r²SCAN", "program": "dft", "known_error": "In our tests on 74 crystals, 83 quadrupole couplings of various elements lay typically 10% from the measured ones, and within 25% four times in five, though small ones can be far off."}, "notes": ["The gradients are for atoms at rest. Vzz is the tensor's principal value of largest size. A coupling is the size of eQVzz/h, for the isotope's tabulated quadrupole moment Q (Stone, IAEA, INDC(NDS)-0833, 2021). A site's number counts its element's sites in the structure's order."], "caution": "Some of these results are doubtful; see the notes after them.", "structure": {"cell": {"a": 4.478, "b": 6.362, "c": 13.429}, "sites": [["Sc", "2a", 0, 0, 0], ["Sc", "4i", 0, 0, 0.339], ["Sc", "4j", 0.5, 0, 0.1683], ["Rh", "4h", 0, 0.2467, 0.5], ["Rh", "8l", 0, 0.2528, 0.1643], ["Al", "2d", 0.5, 0, 0.5]], "relaxed_in": "r²SCAN", "starting_structure": "a calculated one from the Alexandria database"}, "values": {"sites": {"Sc1": {"Vzz_1e21_V_per_m2": -0.45, "asymmetry": 0.51, "isotope": "45Sc", "quadrupole_coupling_size_MHz": 2.4, "highest_NQR_line_MHz": 0.501}, "Sc2": {"Vzz_1e21_V_per_m2": 0.03}, "Sc3": {"Vzz_1e21_V_per_m2": -0.15, "asymmetry": 0.94, "isotope": "45Sc", "quadrupole_coupling_size_MHz": 0.785, "highest_NQR_line_MHz": 0.152}, "Rh1": {"Vzz_1e21_V_per_m2": -4.17, "asymmetry": 0.74}, "Rh2": {"Vzz_1e21_V_per_m2": -3.53, "asymmetry": 0.11}, "Al": {"Vzz_1e21_V_per_m2": 0.19, "asymmetry": 0.56, "Vzz_axis": "along a", "isotope": "27Al", "quadrupole_coupling_size_MHz": 0.673, "highest_NQR_line_MHz": 0.192}}}, "ground_state": {"method": "r²SCAN", "program": "dft", "energy_above_hull_meV_per_atom": 18, "magnetic_order": "none"}, "notes_on_the_results": {"notes": ["By Löwdin's projections, Al's p orbital along the axis of Vzz holds 0.80 electrons, and the two across it 0.82 each on average. These counts move charge from anions to cations, so they compare only between sites with like neighbours, and to about 0.03 electron. In our tests an imbalance of under 0.2 electron followed the gradient poorly.", "At Sc1, Sc2, Sc3, Rh1 and Rh2, a coarser mesh of k-points may change the gradient by up to a quarter, or by 0.04 × 10²¹ V/m² where it is small.", "At Sc2 the asymmetry comes out as 0.17, and 45Sc's coupling and highest NQR line as 0.175 and 0.037 MHz. Only Vzz is given as a value, and it shows only that the gradient is near zero, since in a metal so small a one may be mostly the k-mesh's noise.", "Where the asymmetry is near 1, Vzz's sign and axis say little."]}, "run_times": {"this_property": ["r²SCAN single point with electric field gradients, 2 runs (12 atoms): 9 s (480 k-points) and 14 s (960 k-points) on 16 vCPUs (AMD EPYC).", "r²SCAN single point (12 atoms, 480 k-points): 16 s on 16 vCPUs (AMD EPYC).", "Together these used 10 vCPU-minutes."]}}